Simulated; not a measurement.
{"formula": "Zr4NiSn", "space_group": "P4/mcc", "property": "plasma frequency and Fermi velocity", "method": {"name": "r²SCAN", "program": "The DFT code and BoltzTraP2 26.3.1", "known_error": "In our tests on 28 metals, its plasma frequencies missed the measured ones by 13% in the median and were mostly too high, most of all in the magnets Fe and FeSn, at 1.7 and 2.6 times the measured."}, "notes": ["BoltzTraP2 interpolated the bands from 1384 irreducible k-points. The sums over the Fermi surface are at 300 K, without spin–orbit coupling. The plasma frequency is Drude's, unscreened. All electrons are taken to have one mean free path λ, which isn't calculated. Correlations that make electrons heavier are left out.", "These are the figures of the magnetic order that is given, and can change much with that order."], "caution": "The crystal's structure or ground state is in some doubt; see the notes after the results.", "structure": {"cell": {"a": 6.693, "c": 5.593}, "sites": [["Zr", "8m", 0.1412, 0.3246, 0], ["Ni", "2a", 0, 0, 0.25], ["Sn", "2c", 0.5, 0.5, 0.25]], "relaxed_in": "r²SCAN", "starting_structure": "a calculated one from the Alexandria database"}, "values": {"plasma_frequency_eV": 2.98, "rms_fermi_velocity_1e5_m_per_s": 2.88, "resistivity_times_mean_free_path_1e-16_ohm_m2": 17.3, "lowest_plasma_frequency_eV": 2.43, "highest_plasma_frequency_eV": 3.86, "resistivity_times_mean_free_path_along_best_axis_1e-16_ohm_m2": 10.7, "resistivity_times_mean_free_path_along_worst_axis_1e-16_ohm_m2": 24.9, "spin_polarisation_of_current_percent": 8}, "ground_state": {"method": "r²SCAN", "program": "dft", "energy_above_hull_meV_per_atom": 87, "magnetic_order": "ferromagnetic", "kind_of_order_is_decided_in_this_method": false}, "notes_on_the_results": {"notes": ["The plasma frequency is 2.43 eV in the ab plane and 3.86 along c, with a root mean square of 2.98.", "The resistivity times λ is 24.9 × 10⁻¹⁶ Ω m² in the ab plane and 10.7 along c, with a harmonic mean of 17.3.", "The mean plasma frequency is 2.19 eV for the majority spin and 2.02 eV for the minority spin, which add in squares. In these sums the two spins have 0.43 and 0.43 states per eV and atom, with root-mean-square velocities of 3.00 and 2.76 × 10⁵ m/s. With one relaxation time, the current's spin polarisation is 8%, in favour of the majority spin.", "The remaining notes are on the crystal's structure and ground state.", "The magnetic order is undecided, since the lowest states are too close to rank with confidence. DFT often gives a metal weak moments that the real one lacks, so this one's may not be real."]}, "run_times": {"this_property": ["r²SCAN single point with band energies, 11 runs (12 atoms, 360 k-points, spin-polarised): from 12 s (bands at 42 k-points) to 83 s (bands at 461 k-points) on 16 vCPUs, summing to 6.8 min.", "BoltzTraP2, band interpolation and Boltzmann transport, 5 runs (12 atoms): from 4 s (20 bands, 42 irreducible k-points) to 18 s (20 bands, 1,384 irreducible k-points) on 4 vCPUs (Intel Xeon), summing to 38 s.", "Together these used 1.9 vCPU-hours."]}}